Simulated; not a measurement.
{"formula": "Sr2OsN4", "space_group": "P2_1/m", "property": "effective masses", "method": {"name": "r²SCAN without spin–orbit coupling or phonons, as the bare bands' conductivity masses, averaged over each edge's carriers at 300 K", "program": "The DFT code and BoltzTraP2 26.3.1"}, "notes": ["A carrier's mass is the harmonic mean over directions.", "The distance to the next band is the least at one k-point, among the states within 0.1 eV of the edge.", "Coordinates of k are in the reciprocal axes of the conventional cell.", "The remaining notes are on the crystal's structure and ground state.", "The gap in r²SCAN is typically 20 to 30% too narrow, by our tests."], "caution": "Some of these results are doubtful; see the notes after them.", "values": {"electron_mass_mₑ": 1.2, "electron_masses_by_direction_mₑ": {"along b": 0.83, "along c": 1.1, "normal to the bc plane": 2.6}, "electron_density_of_states_mass_mₑ": 1.3, "effective_density_of_conduction_states_at_300_K_per_cm3": 3.9e+19, "conduction_bottom_at": "Γ", "distance_to_the_next_conduction_band_eV": 0.71, "hole_mass_mₑ": 3.4, "hole_masses_by_direction_mₑ": {"along b": 1.6, "at 7° from [101]": 6.5, "at 5° from [10−1]": 9.4}, "hole_density_of_states_mass_mₑ": 5.6, "effective_density_of_valence_states_at_300_K_per_cm3": 3.3e+20, "valence_top_at": "near k = (0.56, 0, −0.37)", "distance_to_the_next_valence_band_eV": 0.16}, "structure": {"cell": {"a": 5.971, "b": 5.899, "c": 7.244, "beta": 108.7}, "sites": [["Sr", "2e", 0.2013, 0.25, 0.0312], ["Sr", "2e", 0.2917, 0.25, 0.5673], ["Os", "2e", 0.7636, 0.25, 0.2058], ["N", "2e", 0.562, 0.25, 0.3423], ["N", "2e", 0.6033, 0.25, 0.9525], ["N", "4f", 0.0453, 0.51, 0.7367]], "relaxed_in": "r²SCAN", "starting_structure": "a calculated one from the Alexandria database"}, "ground_state": {"method": "r²SCAN", "program": "dft", "energy_above_hull_meV_per_atom": 0, "magnetic_order": "none"}, "notes_on_the_results": {"on_the_method": {"known_error": "We have no test on bands as narrow as its holes', whose masses depend strongly on the functional, and whose real carriers often hop as small polarons."}}, "run_times": {"this_property": ["r²SCAN single point with band energies, 5 runs (14 atoms, 40 k-points): from 4 s (bands at 77 k-points) to 35 s (bands at 289 k-points) on 16 vCPUs, summing to 70 s.", "r²SCAN single point with band energies (14 atoms, 40 k-points, bands at 1 k-point): 14 s on 4 vCPUs (Intel Xeon).", "BoltzTraP2, band interpolation and Boltzmann transport (14 atoms, 6 bands, 590 irreducible k-points): 6 s on 4 vCPUs (AMD EPYC).", "Together these used 20 vCPU-minutes."]}}